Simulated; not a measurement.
{"formula": "Lu2Co(SO4)2(TeO3)2", "space_group": "P-1", "property": "lattice thermal conductivity", "of": {"temperature_K": 300}, "method": {"name": "the phonons' Boltzmann equation with three-phonon, four-phonon and isotope scattering but none by spins, and wave-like tunnelling between branches, on forces from r²SCAN+U", "program": "The DFT code, phono3py 4.13 and FourPhonon 1.3, with our own scripts for the force constants", "known_error": "In our test of r²SCAN near 300 K on 44 crystals that are bonded in three dimensions, it lay typically 13% above single crystals' measured values and 50% above polycrystals', and one in ten was off by a factor of 2. None of those was a metal or a magnet, or held hydrogen."}, "notes": ["The crystal is taken as perfectly ordered, and any mixing of its elements on one kind of site, as in a solid solution, would usually lower the conductivity, and greatly if their masses differ widely.", "The conductivity is a mean over directions, for the perfect lattice as it is at 0 K, whether or not that survives to this temperature.", "The force constants were fitted to the forces in 142 randomly displaced supercells, with Born charges found by perturbation theory with PBEsol+U, on the crystal as relaxed in that, with a U of 3.32 eV on Co.", "The forces are those of the ferromagnetic state that was calculated, at 0 K. Heat that the spins carry is left out, and so is their scattering of phonons. That scattering would lower the lattice's part, above all where the spins are disordered. In our test at 300 K, MnF₂, MnO and MnTe, and NiO and Fe₂O₃ with a U, came out at 0.7 to 1.4 times their measured conductivities, but Cr₂O₃ at 3.4 times.", "The strongest bonds set the cubic forces' share, which says little of a loosely held atom.", "The carriers' medians are weighted by the heat that each mode carries, and that of the free path needn't be the product of the other two. These medians follow whichever modes still carry the heat, so more scattering can raise them.", "Branches are counted from the lowest at each wavevector.", "The phonons' mesh has 225 wavevectors, and a listed mode's share of the heat is that of all its equivalent wavevectors together. The modes nearest Γ also stand for the longer waves that the mesh misses, so their shares, and those of the lowest frequencies, depend on the mesh.", "Tunnelling between branches is in the conductivity, and is left out of the shares of the heat and of the medians.", "The heat capacity and the diffusivity too are the vibrations' alone.", "Wavevectors q are in the reciprocal axes of the conventional cell.", "The values leave out spin–orbit coupling.", "The remaining notes are on the crystal's structure and ground state.", "In our tests on oxides, the gap in r²SCAN with a U missed measured ones by 0.5 eV on average, and was about as often too wide as too narrow.", "r²SCAN+U can choose the wrong magnetic order, or give one to a crystal that really has none."], "caution": "The crystal's structure or ground state is in some doubt; see the notes after the results.", "values": {"conductivity_W_per_m_K": 2.2, "conductivity_by_axis_W_per_m_K": {"a": 3.0, "b": 1.8, "c": 2.1}, "principal_conductivities_W_per_m_K": [1.6, 1.7, 3.2], "isotopically_pure_conductivity_W_per_m_K": 2.2, "conductivity_in_100_nm_grains_W_per_m_K": 1.6, "conductivity_by_axis_within_one_100_nm_grain_W_per_m_K": {"a": 2.2, "b": 1.3, "c": 1.5}, "frequency_below_which_heat_is_carried_in_100_nm_grains_cm-1": {"50%": 44, "90%": 163}, "percent_of_heat_by_the_lowest_three_branches_in_100_nm_grains": 75, "lattice_thermal_diffusivity_mm2_per_s": 1.1, "isochoric_heat_capacity_MJ_per_m3_K": 2.07, "heat_carriers": {"median_free_path_nm": 35, "median_speed_km_per_s": 2.2, "median_lifetime_ps": 12, "percent_of_heat_capacity_that_carries_half_the_heat": 0.56}, "frequency_below_which_heat_is_carried_cm-1": {"50%": 38, "90%": 114}, "percent_of_heat_by_frequency_cm-1": {"0 to 25": 21, "25 to 50": 48, "50 to 75": 14, "75 to 100": 4, "100 to 125": 2, "125 to 150": 1, "150 to 175": 1, "175 to 200": 1, "200 to 225": 1, "225 to 250": 1, "over 250": 4}, "percent_of_heat_by_branch": {"1": 27, "2": 30, "3": 25, "4": 3, "5": 2, "6": 1, "7 to 63": 12}, "modes_that_carry_the_most_heat": [{"branch": 2, "at": "q = (1/9, 0, 0)", "equivalent_wavevectors": 2, "frequency_cm-1": 18, "speed_km_per_s": 2.8, "lifetime_ps": 57, "percent_of_heat": 4.5}, {"branch": 3, "at": "q = (1/9, 0, 0)", "equivalent_wavevectors": 2, "frequency_cm-1": 35, "speed_km_per_s": 4.6, "lifetime_ps": 20, "percent_of_heat": 4.0}, {"branch": 3, "at": "q = (1/9, 0, −1/5)", "equivalent_wavevectors": 2, "frequency_cm-1": 44, "speed_km_per_s": 4.2, "lifetime_ps": 14, "percent_of_heat": 2.8}, {"branch": 3, "at": "q = (0, 0, 1/5)", "equivalent_wavevectors": 2, "frequency_cm-1": 35, "speed_km_per_s": 3.6, "lifetime_ps": 17, "percent_of_heat": 2.6}, {"branch": 3, "at": "q = (0, 1/5, −1/5)", "equivalent_wavevectors": 2, "frequency_cm-1": 44, "speed_km_per_s": 4.1, "lifetime_ps": 12, "percent_of_heat": 2.5}, {"branch": 3, "at": "q = (1/9, −1/5, 0)", "equivalent_wavevectors": 2, "frequency_cm-1": 38, "speed_km_per_s": 4.0, "lifetime_ps": 14, "percent_of_heat": 2.5}, {"branch": 1, "at": "q = (1/9, 0, 0)", "equivalent_wavevectors": 2, "frequency_cm-1": 17, "speed_km_per_s": 2.3, "lifetime_ps": 45, "percent_of_heat": 2.3}, {"branch": 1, "at": "q = (1/9, 0, −1/5)", "equivalent_wavevectors": 2, "frequency_cm-1": 21, "speed_km_per_s": 2.1, "lifetime_ps": 42, "percent_of_heat": 2.2}], "heat_capacity_weighted_anharmonic_linewidth_percent_of_frequency": 2.8, "cubic_forces_at_classical_thermal_displacements_percent_of_harmonic": 14, "four_phonon_percent_of_heat_carrying_phonons_scattering": 14, "tunnelling_percent_of_conductivity": 11}, "structure": {"cell": {"a": 5.41, "b": 8.063, "c": 8.006, "alpha": 112.52, "beta": 107, "gamma": 96.84}, "sites": [["Lu", "2i", 0.3363, 0.2677, 0.4703], ["Co", "1a", 0, 0, 0], ["Te", "2i", 0.3684, 0.7317, 0.8492], ["S", "2i", 0.0865, 0.7853, 0.2765], ["O", "2i", 0.037, 0.2179, 0.9159], ["O", "2i", 0.052, 0.7984, 0.7609], ["O", "2i", 0.1227, 0.3115, 0.6833], ["O", "2i", 0.2075, 0.9775, 0.4299], ["O", "2i", 0.2997, 0.6856, 0.2745], ["O", "2i", 0.3697, 0.5707, 0.6063], ["O", "2i", 0.4014, 0.083, 0.166]], "relaxed_in": "r²SCAN+U (U = 2.3 eV on Co)", "starting_structure": "a calculated one from the Materials Project"}, "ground_state": {"method": "r²SCAN+U", "program": "dft", "energy_above_hull_meV_per_atom": 0, "magnetic_order": "ferromagnetic", "kind_of_order_is_decided_in_this_method": false}, "notes_on_the_results": {"notes": ["The direction of the lowest principal value lies 18° from b.", "The conductivity would be 17% higher without four-phonon scattering, and 1% lower in the relaxation-time approximation.", "Our own correction for the longest sound waves, which phono3py's mesh samples poorly, gives 18% of the conductivity.", "The grains' walls are taken to scatter every phonon. The conductivity in grains includes 0.25 W/(m K) of tunnelling, which was calculated again with the walls' scattering added to the modes' widths. The values by axis within one grain include tunnelling.", "Tunnelling isn't calculated again for the mean values without four-phonon scattering and with one isotope of each element, but is held at 0.25 W/(m K).", "By the fitted force constants, the lowest optical mode at Γ is 63 cm⁻¹, with 44% of its kinetic energy on Lu, 31% on Te and 22% on O; and the lowest mode of the waves that double the cell, at q = (0, 1/2, 0), is 28 cm⁻¹, with 35% of its kinetic energy on Lu, 26% on O and 23% on Te. Under 40 cm⁻¹ the fit can be off by tens of cm⁻¹, and can hide a weak instability. A mode can be low because its atoms are heavy, so these shares needn't show which atom is held most loosely.", "A separate calculation of its harmonic spectrum, by frozen waves, found no imaginary mode at its own wavevectors.", "The remaining notes are on the crystal's structure and ground state.", "The magnetic order is undecided, since the lowest states are too close to rank with confidence.", "The gap depends on the order: in r²SCAN+U and on the same k-points, another state, with opposed spins and no net moment, has a gap that is 0.11 eV wider."]}, "run_times": {"this_property": ["Drawing of randomly displaced supercells: 5 s on 4 vCPUs (Intel Xeon).", "r²SCAN+U single point, 146 runs (spin-polarised): from 23 s (63 atoms, 4 k-points) to 4.2 min (105 atoms, 4 k-points) on 16 vCPUs, summing to 2.4 h.", "PBEsol+U single point, 3 runs (21 atoms, spin-polarised): from 9 s (45 k-points) to 58 s (160 k-points) on 16 vCPUs, summing to 83 s.", "PBEsol+U single point, 2 runs (21 atoms, 24 k-points, spin-polarised, light settings): 11 to 16 s each on 4 vCPUs (Intel Xeon).", "PBEsol+U search for the lowest filling of the orbitals, 2 runs (21 atoms, 12 k-points, spin-polarised, light settings): 24 s to 1.8 min each on 4 vCPUs (Intel Xeon).", "PBEsol+U relaxation (21 atoms, 45 k-points, spin-polarised, 9 steps): 42 s on 16 vCPUs (Intel Xeon).", "PBEsol+U single point with band energies, 2 runs (21 atoms, 160 k-points, spin-polarised): 40 s (bands at 67 k-points) and 51 s (bands at 152 k-points) on 16 vCPUs (AMD EPYC).", "PBEsol+U DFPT permittivity and Born charges with their ground state (21 atoms, 45 k-points, further k-points of its own for the field's response, spin-polarised): 4.1 min on 16 vCPUs (AMD EPYC).", "phono3py and FourPhonon, phonon Boltzmann transport with three-phonon scattering and randomly sampled four-phonon processes, after a fit of force constants to given forces (21 atoms, 225 three-phonon q-points): 14 min on 16 vCPUs (AMD EPYC).", "Together these used 45 vCPU-hours."]}}